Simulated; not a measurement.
{"formula": "SmRuGe", "space_group": "P4/nmm", "property": "plasma frequency and Fermi velocity", "method": {"name": "r²SCAN", "program": "Our DFT code and BoltzTraP2 26.3.1", "known_error": "In our tests on 28 metals, its plasma frequencies missed the measured ones by 13% in the median and were mostly too high, most of all in the magnets Fe and FeSn, at 1.7 and 2.6 times the measured."}, "notes": ["BoltzTraP2 interpolated the bands from 165 irreducible k-points. The sums over the Fermi surface are at 300 K, without spin–orbit coupling. The plasma frequency is Drude's, unscreened. All electrons are taken to have one mean free path λ, which isn't calculated. Correlations that make electrons heavier are left out.", "The remaining notes are on the crystal's structure and ground state.", "A real form can lie above another if it is made at high pressure or temperature. DFT can also misrank two forms, as r²SCAN puts rutile above anatase, and hcp Co above bcc.", "Sm is calculated as trivalent, with its 4f electrons held in the core, so their moment and levels are left out. Its PAW file is pslibrary's, regenerated with an added f projector that was set by agreement with VASP."], "caution": "The crystal's structure or ground state is in some doubt; see the notes after the results.", "structure": {"origin_choice": 2, "cell": {"a": 4.298, "c": 6.689}, "sites": [["Sm", "2c", 0.25, 0.25, 0.3099], ["Ru", "2a", 0.75, 0.25, 0], ["Ge", "2c", 0.25, 0.25, 0.8031]], "relaxed_in": "r²SCAN", "starting_structure": "a calculated one from the Materials Project"}, "values": {"plasma_frequency_eV": 3.17, "rms_fermi_velocity_1e5_m_per_s": 3.37, "resistivity_times_mean_free_path_1e-16_ohm_m2": 16.9, "lowest_plasma_frequency_eV": 3.16, "highest_plasma_frequency_eV": 3.2, "resistivity_times_mean_free_path_along_best_axis_1e-16_ohm_m2": 16.6, "resistivity_times_mean_free_path_along_worst_axis_1e-16_ohm_m2": 17.7}, "ground_state": {"method": "r²SCAN", "program": "our DFT code", "energy_above_hull_meV_per_atom": 33, "magnetic_order_without_4f_moments": "none"}, "notes_on_the_results": {"notes": ["The plasma frequency is 3.16 eV in the ab plane and 3.20 along c, with a root mean square of 3.17.", "The resistivity times λ is 16.6 × 10⁻¹⁶ Ω m² in the ab plane and 17.7 along c, with a harmonic mean of 16.9.", "The remaining notes are on the crystal's structure and ground state.", "The crystal lies 33 meV per atom above another structure of this formula, one from Alexandria in space group I4/mmm."]}, "run_times": {"this_property": ["Our DFT code, r²SCAN single point with band energies, 2 runs (6 atoms, 384 k-points): 11 s (bands at 72 k-points) and 13 s (bands at 165 k-points) on 4 vCPUs (AMD EPYC).", "Our DFT code, r²SCAN single point with band energies (6 atoms, 384 k-points, bands at 320 k-points): 9 s on 16 vCPUs (AMD EPYC).", "BoltzTraP2, band interpolation and Boltzmann transport, 2 runs (6 atoms, 8 bands): 4 s (72 irreducible k-points) and 4 s (165 irreducible k-points) on 4 vCPUs (Intel Xeon).", "Together these used 4.5 vCPU-minutes."]}}